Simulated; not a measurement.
{"film": "amorphous In–Ga oxide (In:Ga = 1:2)", "defect": "one added H", "series": "Added H atoms in amorphous In–Ga oxide (In:Ga = 1:2), from site to site", "method": "Plane-wave PAW DFT in our DFT code, at the one k-point (¼, ¼, ¼) and at the film's own fixed lattice. r²SCAN found the structures, with the middle of a smooth cutoff at 330 eV in the searches and then at 540 eV. HSE06, DD-PBE0 and HISS are single points at those structures, at 510 eV. DD-PBE0 has 1/ε∞ = 0.284 of exact exchange, by the film's calculated ε∞, and HISS is a double range-separated hybrid. An even number of electrons was relaxed without spin, and then tested for a lower magnetic state in r²SCAN, but in the hybrids only at saddles with a narrow gap. \"HSE06, relaxed\" is no single point, but has each structure converged again in HSE06. At each charge DFT relaxed starting structures about the site, and for a full shell that stayed there a learned potential proposed more. The lowest form at the site was taken, which needn't be the lowest in the cell. Where hops were searched, it then settled, step by step, into any lower minimum that it reaches with its electrons kept, either over less than 0.2 eV or, if that minimum is no hop away, by a way no higher than its lowest hop. Values are for the settled form unless they say otherwise. H was searched throughout one sphere, of radius 3.5 Å about an O, so its forms lie at different places. At +1 it's a hydroxyl. At −1 it was searched as H⁻ on metal, and separately as a hydroxyl beside two electrons that metals trap within 4.2 Å of the H, and a level takes the lower of those in each method unless it says otherwise. That second search mostly began by drawing two metals together as the O between them made way. It had no learned potential, hops or settling, so how fast its form arises is unknown, and charge 0 wasn't started from it. A hop moves an O or H by over 1.5 Å to another site, or changes what an H is bonded to. It keeps any trapped electrons at every minimum and saddle on its way, and in r²SCAN has a barrier back of at least 0.15 eV. Its barrier is r²SCAN's highest saddle over the start, with no zero-point energy or correction for images. Where it has several, those within 0.1 eV of that one were tested too, and some lower ones, as where its prefactor is large. Its rate adds the waiting time over any of them that lengthens the wait by a quarter or more in some method. An untested one may still be the slowest. A rate is along that one way, and counts no time in any minimum but the start. A hop's end may fall further. A single hop may be undone, so these aren't the activation energies of diffusion. Climbing-image nudged elastic bands (NEBs) ran towards the likeliest neighbouring minima. A saddle was sought at each hump, and any that converged was relaxed down both sides, until saddles, or NEBs with no hump, joined the two ends, or a few rounds had run. The lowest hops found are given, with each sort of end in turn. Rates are from harmonic transition-state theory with quantum modes and no thermal expansion, times Skodje and Truhlar's tunnelling factor for a parabolic barrier. A prefactor is one saddle's rate divided by exp(−barrier/kT), so it includes the zero-point energy, which the barrier leaves out. Every method's rate has r²SCAN's prefactor, in which any other mode within 15 cm⁻¹ of zero counts as 15. The modes are the whole cell's, at the lower cutoff. Structures and charges are r²SCAN's. In, Ga and Zn count as bonded to O within 2.65, 2.35 and 2.5 Å, and to H within 2.45, 2.2 and 2.25. A bond to O is broken or made if it passes that by 0.15 Å on both sides. Coordinates are in Å from the O, the vacant site, the H or the middle of two H.", "film's_making": "The film is modelled by 8 cubic, periodic and stoichiometric cells of 180 atoms, with no surface and no hydrogen of their own. A learned potential cooled each from a melt, at 10 K/ps from 1,900 to 700 K, at no pressure. r²SCAN relaxed the cells to zero pressure, though a cube keeps a shear stress of about 1 GPa, and aged them: it put a vacancy (neutral, and +2) or a proton at each O, or a hydride beside each metal atom, relaxed, undid that and relaxed again, and kept any form that was over 0.04 eV lower with no O–O or metal–metal bond. A wider search can still find lower ones. A sputtered or ALD film isn't made so, and its structure may differ.", "known_errors": "At 34 sites r²SCAN's search was repeated with twice the effort and another seed. Of their 50 lowest barriers, 37 stayed within 0.05 eV. The rest moved by a median of 24%, and three several-fold, mostly as the defect began in another form. At the full cutoff and with opposite finite differences, 12 hops' r²SCAN prefactors moved by 0.08 of a decade (root mean square; 20%), but the harmonic approximation itself wasn't tested. Converged again in cells eight times as large, in r²SCAN at the lower cutoff, 61 barriers moved by 0.10 eV (root mean square; 12% of their mean), and most where the defect rearranges the film widely. Nine more had saddles whose filled level lay over r²SCAN's conduction edge or within 0.3 eV of it, and at least four of those ionised. Even with their electrons kept at the defect, the nine fell by 25% on average (17% in HSE06 at those structures), and two by over 75%. At the same structures, 31 r²SCAN barriers differed in VASP by 0.05 eV (root mean square; 6%). Against the RPA at the same structures, 36 barriers of defects with H were on average 12% lower in r²SCAN, and 7 to 8% in HSE06 and DD-PBE0, while HISS's scattered by 12%. For 24 of bare vacancies, the root mean square difference was 5% in HSE06 and DD-PBE0, 10% in r²SCAN and 14% in HISS. ", "lab_check": "We found no measurement of single hops in a film, or of H⁻'s, so only H⁺'s long-range diffusion was tested. For H⁺ in crystalline In₂O₃, HSE06's diffusivity at 450 °C was 6 times the measured one, within our bar of 30 times, but its activation energy was 44% (0.21 eV) too high, which misses our bar of 25%. In amorphous InGaZnO₄, HSE06's diffusivity (a geometric mean of eight cells) was off from four measured ones by a factor of 12 (from the logarithms' root mean square), within the bar of 30, being about 12 times too low at 100 °C and 19 times too high at 400. Its activation energy was 54% (0.44 eV) over the slope through those four, which misses the bar of 25%, and the other methods' were 46 to 68% over. The search was widened after the first comparison, in which HSE06 had a factor of 14 and 61%. The four are from one study, by way of a later paper's figure, of films rich in H whose ratio we took to be 1:1:1, and don't lie on one line: deuterium's slope up to 200 °C is 0.89 eV, and H's from 300 °C is 1.29. In crystalline ZnO, where we set no bar as measured slopes disagree, HSE06's diffusivity at 300 °C was about 85 times two measured ones, which traps may lower. Models of films' anneals and transistors' drift that were built on like calculations have missed their tests against measurements.", "cell": {"atoms": "In24 Ga48 O108", "side_Å": 13.07, "film's_density_g/cm³": 5.82}, "site": "cell 6, site 92, an O that was chosen at random, apart from its cell's others", "charges": [{"charge": "+1", "start": {"hydrogen_is": "a hydroxyl", "hydrogen": [{"nearest_O_Å": 1.008, "next_O_Å": 1.63, "between_those_O_Å": 2.63, "nearest_O's_metals": "Ga at 1.87 Å (4 O), Ga at 2.20 Å (5 O), Ga at 2.31 Å (5 O)", "Bader_charge_e": 0.62}]}, "search": "29 relaxations at neighbouring places, 28 NEBs and 39 saddles", "hops": [{"hop": "the proton moves to another O", "saddles_on_the_way": 3, "H_moves_Å": [2.04], "film's_change": {"furthest_move": "Ga by 0.91 Å", "move_over_0.5_Å": "1 Ga and 2 O", "bonds_broken": "1 In–O and 2 Ga–O", "bonds_made": "1 Ga–O"}, "saddle": {"its_unstable_mode_moves_most": "H", "hydrogen": [{"nearest_O_Å": 1.187, "next_O_Å": 1.23, "between_those_O_Å": 2.35, "nearest_O's_metals": "Ga at 1.91 Å (4 O), Ga at 2.00 Å (4 O), In at 2.25 Å (6 O)", "Bader_charge_e": 0.62}], "atoms_within_3.5_Å_of_the_moving_H_xyz": "H 0.00 0.00 0.00; O -0.31 1.12 -0.23; O -0.19 -1.13 0.43; Ga -2.00 0.43 0.57; Ga 0.29 1.59 -1.97; Ga 1.29 -1.66 1.46; O 1.76 0.38 -1.98; Ga -0.87 -2.49 -0.83; O 2.10 1.31 1.41; In 0.30 2.45 1.48; O 2.59 -1.37 0.19; O -1.68 1.69 1.91; Ga 1.47 -1.40 -2.44; O -2.64 -0.97 1.58; O -1.02 0.84 -3.01; In 3.26 0.61 -0.21; O -3.18 0.53 -0.85; O -2.04 -1.82 -2.03; O 0.57 -2.86 -1.82", "imaginary_wavenumber_cm⁻¹": 644}, "end": {"hydrogen_is": "a hydroxyl", "hydrogen": [{"nearest_O_Å": 0.981, "next_O_Å": 1.75, "between_those_O_Å": 2.52, "nearest_O's_metals": "Ga at 1.91 Å (4 O), Ga at 2.20 Å (5 O), In at 2.24 Å (6 O)", "Bader_charge_e": 0.61}]}, "end_over_the_start_eV": {"r²SCAN": 0.15, "HSE06": 0.18, "DD-PBE0": 0.17, "HISS": 0.14, "HSE06, relaxed": 0.18}, "barrier_eV": {"r²SCAN": 0.38, "HSE06": 0.41, "DD-PBE0": 0.42, "HISS": 0.41, "HSE06, relaxed": 0.41}, "barrier's_range_across_methods": {"eV": 0.03, "percent_of_their_mean": 9}, "zero-point_change_eV": -0.11, "other_saddles_that_slow_it": [{"over_r²SCAN's_highest_eV": {"r²SCAN": -0.1, "HSE06": -0.1, "DD-PBE0": -0.11, "HISS": -0.11}, "imaginary_wavenumber_cm⁻¹": 74, "zero-point_change_eV": -0.02, "prefactor_THz": {"100 °C": 3.7, "250 °C": 3.7, "400 °C": 3.7}}], "rates": {"100 °C": {"prefactor_THz": 75.0, "log10_of_the_rate_per_second": {"r²SCAN": 8.5, "HSE06": 8.1, "DD-PBE0": 8.0, "HISS": 8.1, "HSE06, relaxed": 8.0}, "range_in_decades": 0.5, "H's_rate_over_D's": 2.1}, "250 °C": {"prefactor_THz": 29.0, "log10_of_the_rate_per_second": {"r²SCAN": 9.5, "HSE06": 9.3, "DD-PBE0": 9.2, "HISS": 9.3, "HSE06, relaxed": 9.2}, "range_in_decades": 0.3, "H's_rate_over_D's": 1.7}, "400 °C": {"prefactor_THz": 18.0, "log10_of_the_rate_per_second": {"r²SCAN": 10.2, "HSE06": 9.9, "DD-PBE0": 9.9, "HISS": 9.9, "HSE06, relaxed": 9.9}, "range_in_decades": 0.3, "H's_rate_over_D's": 1.5}}, "notes": ["Its rates, and H's over D's (in r²SCAN), count the other saddle given too, while the barrier and the prefactor beside them are those of r²SCAN's highest alone. A height over it is from single points at both saddles, as the search left them, with spin tested only at a narrow gap. Relaxed HSE06 takes HSE06's."]}, {"hop": "the proton moves to another O", "saddles_on_the_way": 2, "H_moves_Å": [2.26], "film's_change": {"furthest_move": "In by 1.01 Å", "move_over_0.5_Å": "1 In, 2 Ga and 2 O", "bonds_broken": "3 In–O and 3 Ga–O", "bonds_made": "1 In–O and 2 Ga–O"}, "saddle": {"its_unstable_mode_moves_most": "H", "hydrogen": [{"nearest_O_Å": 1.195, "next_O_Å": 1.29, "between_those_O_Å": 2.48, "nearest_O's_metals": "Ga at 1.88 Å (4 O), Ga at 1.95 Å (4 O), In at 2.47 Å (6 O)", "Bader_charge_e": 0.62}], "atoms_within_3.5_Å_of_the_moving_H_xyz": "H 0.00 0.00 0.00; O 0.67 0.46 -0.88; O -0.72 -0.65 0.85; Ga 0.83 -1.14 -1.85; O -1.20 2.00 0.36; Ga -0.42 2.04 -1.29; O 2.05 -1.03 0.87; Ga 0.66 -1.27 2.05; Ga -1.46 -2.18 -0.25; Ga -2.37 0.74 1.12; In 2.68 0.94 0.47; O -0.01 -2.64 -1.22; O 1.45 1.67 2.03; O -1.62 1.28 -2.44; O -2.57 -1.44 -1.46", "imaginary_wavenumber_cm⁻¹": 820}, "end": {"hydrogen_is": "a hydroxyl", "hydrogen": [{"nearest_O_Å": 0.999, "next_O_Å": 1.65, "between_those_O_Å": 2.55, "nearest_O's_metals": "Ga at 1.84 Å (4 O), In at 2.32 Å (6 O)", "Bader_charge_e": 0.63}]}, "end_over_the_start_eV": {"r²SCAN": 0.59, "HSE06": 0.57, "DD-PBE0": 0.56, "HISS": 0.51, "HSE06, relaxed": 0.58}, "barrier_eV": {"r²SCAN": 0.81, "HSE06": 0.88, "DD-PBE0": 0.9, "HISS": 0.95, "HSE06, relaxed": 0.88}, "barrier's_range_across_methods": {"eV": 0.14, "percent_of_their_mean": 16}, "zero-point_change_eV": -0.12, "rates": {"100 °C": {"prefactor_THz": 71.0, "log10_of_the_rate_per_second": {"r²SCAN": 2.9, "HSE06": 2.0, "DD-PBE0": 1.7, "HISS": 1.1, "HSE06, relaxed": 1.9}, "range_in_decades": 1.9, "H's_rate_over_D's": 3.0}, "250 °C": {"prefactor_THz": 29.0, "log10_of_the_rate_per_second": {"r²SCAN": 5.7, "HSE06": 5.0, "DD-PBE0": 4.8, "HISS": 4.3, "HSE06, relaxed": 5.0}, "range_in_decades": 1.3, "H's_rate_over_D's": 2.3}, "400 °C": {"prefactor_THz": 18.0, "log10_of_the_rate_per_second": {"r²SCAN": 7.2, "HSE06": 6.7, "DD-PBE0": 6.5, "HISS": 6.2, "HSE06, relaxed": 6.7}, "range_in_decades": 1.0, "H's_rate_over_D's": 1.9}}}, {"hop": "the proton moves to another O", "saddles_on_the_way": 1, "H_moves_Å": [2.43], "film's_change": {"furthest_move": "O by 0.74 Å", "move_over_0.5_Å": "1 O"}, "saddle": {"its_unstable_mode_moves_most": "H", "hydrogen": [{"nearest_O_Å": 1.23, "next_O_Å": 1.26, "between_those_O_Å": 2.48, "nearest_O's_metals": "Ga at 1.84 Å (4 O), In at 2.21 Å (5 O), In at 2.53 Å (7 O)", "Bader_charge_e": 0.6}], "atoms_within_3.5_Å_of_the_moving_H_xyz": "H 0.00 0.00 0.00; O -0.71 -0.37 -0.93; O 0.64 0.25 1.05; Ga 0.00 -2.03 -0.54; Ga -0.71 1.66 1.32; O 1.70 -1.77 -1.05; O -0.47 -2.42 1.18; O -2.08 1.83 -0.07; O -1.61 0.32 2.33; Ga 2.43 -0.14 -1.58; Ga 2.11 -0.34 2.06; O 0.48 2.92 0.50; In -2.88 0.03 -1.00; Ga -1.00 -1.37 2.58; O 0.01 2.20 -2.25; O 2.69 1.64 -1.15; Ga 1.30 2.91 -1.13; In -0.40 0.26 -3.36", "imaginary_wavenumber_cm⁻¹": 1155}, "end": {"hydrogen_is": "a hydroxyl", "hydrogen": [{"nearest_O_Å": 0.975, "next_O_Å": 2.11, "between_those_O_Å": 2.82, "nearest_O's_metals": "Ga at 1.87 Å (4 O), In at 2.19 Å (5 O), In at 2.47 Å (7 O)", "Bader_charge_e": 0.6}]}, "end_over_the_start_eV": {"r²SCAN": 0.57, "HSE06": 0.6, "DD-PBE0": 0.61, "HISS": 0.63, "HSE06, relaxed": 0.6}, "barrier_eV": {"r²SCAN": 1.21, "HSE06": 1.36, "DD-PBE0": 1.41, "HISS": 1.58, "HSE06, relaxed": 1.35}, "barrier's_range_across_methods": {"eV": 0.37, "percent_of_their_mean": 27}, "zero-point_change_eV": -0.18, "rates": {"100 °C": {"prefactor_THz": 15000.0, "log10_of_the_rate_per_second": {"r²SCAN": -0.2, "HSE06": -2.2, "DD-PBE0": -2.9, "HISS": -5.2, "HSE06, relaxed": -2.1}, "range_in_decades": 5.0, "H's_rate_over_D's": 5.9}, "250 °C": {"prefactor_THz": 2700.0, "log10_of_the_rate_per_second": {"r²SCAN": 3.7, "HSE06": 2.3, "DD-PBE0": 1.8, "HISS": 0.2, "HSE06, relaxed": 2.4}, "range_in_decades": 3.6, "H's_rate_over_D's": 3.1}, "400 °C": {"prefactor_THz": 1200.0, "log10_of_the_rate_per_second": {"r²SCAN": 6.0, "HSE06": 4.9, "DD-PBE0": 4.5, "HISS": 3.2, "HSE06, relaxed": 5.0}, "range_in_decades": 2.8, "H's_rate_over_D's": 2.4}}, "notes": ["Its prefactor is unusually large, as the modes are much softer at the saddle. The harmonic rate may be too high."]}]}, {"charge": "−1", "start": {"hydrogen_is": "H on metal", "hydrogen": [{"nearest_O_Å": 2.307, "its_metals": "Ga at 1.53 Å (3 O), Ga at 1.89 Å (4 O)", "Bader_charge_e": -0.42}]}, "search": "22 relaxations at neighbouring places, 18 NEBs and 30 saddles", "hops": [{"hop": "from H on metal to a hydroxyl", "saddles_on_the_way": 1, "H_moves_Å": [2.38], "film's_change": {"furthest_move": "O by 0.97 Å", "move_over_0.5_Å": "2 O, 2 Ga and 1 In", "bonds_broken": "1 In–O and 2 Ga–O", "bonds_made": "1 In–O"}, "saddle": {"its_unstable_mode_moves_most": "H", "hydrogen": [{"nearest_O_Å": 1.249, "next_O_Å": 2.52, "between_those_O_Å": 2.83, "nearest_O's_metals": "Ga at 1.89 Å (4 O), Ga at 2.09 Å (5 O), Ga at 2.19 Å (4 O)", "Bader_charge_e": 0.17}], "atoms_within_3.5_Å_of_the_moving_H_xyz": "H 0.00 0.00 0.00; O -0.52 -0.13 1.13; Ga 0.95 -0.12 -1.57; Ga -1.05 -1.68 -0.32; Ga 0.96 -0.54 2.23; O 2.30 -0.24 0.99; O -0.61 2.45 0.48; Ga -1.98 1.36 1.23; O 1.63 1.72 -1.36; O -2.31 -0.88 -1.36; Ga 0.02 2.76 -1.20; O 0.14 -2.82 -1.11; O 2.39 -1.23 -1.87; O -1.28 1.98 -2.28; O -1.81 -2.54 1.12", "imaginary_wavenumber_cm⁻¹": 1215}, "end": {"hydrogen_is": "a hydroxyl", "hydrogen": [{"nearest_O_Å": 0.977, "next_O_Å": 1.86, "between_those_O_Å": 2.75, "nearest_O's_metals": "Ga at 1.85 Å (4 O), Ga at 2.06 Å (5 O)", "Bader_charge_e": 0.6}], "trapped_electrons": {"of_the_highest_filled_level": "Ga with 3 O has 21% (and gains 0.66 e), Ga with 3 O has 16% (and gains 0.53 e)", "closest_of_those_metals": "Ga–Ga at 2.43 Å, against 3.06 in the perfect film"}}, "end_over_the_start_eV": {"r²SCAN": 0.27, "HSE06": 0.26, "DD-PBE0": 0.29, "HISS": 0.42, "HSE06, relaxed": 0.26}, "barrier_eV": {"r²SCAN": 1.1, "HSE06": 1.15, "DD-PBE0": 1.21, "HISS": 1.4, "HSE06, relaxed": 1.15}, "barrier's_range_across_methods": {"eV": 0.29, "percent_of_their_mean": 24}, "zero-point_change_eV": -0.11, "rates": {"100 °C": {"prefactor_THz": 1100.0, "log10_of_the_rate_per_second": {"r²SCAN": 0.1, "HSE06": -0.6, "DD-PBE0": -1.3, "HISS": -3.8, "HSE06, relaxed": -0.6}, "range_in_decades": 4.0, "H's_rate_over_D's": 4.4}, "250 °C": {"prefactor_THz": 290.0, "log10_of_the_rate_per_second": {"r²SCAN": 3.8, "HSE06": 3.3, "DD-PBE0": 2.8, "HISS": 1.0, "HSE06, relaxed": 3.3}, "range_in_decades": 2.8, "H's_rate_over_D's": 2.5}, "400 °C": {"prefactor_THz": 170.0, "log10_of_the_rate_per_second": {"r²SCAN": 6.0, "HSE06": 5.6, "DD-PBE0": 5.2, "HISS": 3.8, "HSE06, relaxed": 5.6}, "range_in_decades": 2.2, "H's_rate_over_D's": 2.0}}}, {"hop": "H moves among the metals", "saddles_on_the_way": 2, "H_moves_Å": [3.1], "film's_change": {"furthest_move": "O by 0.97 Å", "move_over_0.5_Å": "1 O", "bonds_broken": "1 In–O and 1 Ga–O", "bonds_made": "1 Ga–O"}, "saddle": {"its_unstable_mode_moves_most": "H", "hydrogen": [{"nearest_O_Å": 2.263, "its_metals": "Ga at 1.58 Å (3 O), Ga at 1.97 Å (4 O)", "Bader_charge_e": -0.45}], "atoms_within_3.5_Å_of_the_moving_H_xyz": "H 0.00 0.00 0.00; Ga -1.38 0.02 -0.78; Ga 0.47 1.07 1.59; O -0.17 -0.42 -2.22; O 0.67 -0.74 2.08; O 1.84 1.40 0.38; O -1.22 1.63 1.19; O -2.42 -0.81 0.48; In 0.85 -2.40 0.83; O 2.17 -1.46 -0.57; Ga 0.67 1.29 -2.44; Ga 3.02 0.01 0.17; O -0.72 -3.14 -0.36; Ga -2.63 0.32 1.93; O -2.52 1.00 -1.85; Ga 1.77 -1.49 -2.45; O 2.26 0.46 -2.52", "imaginary_wavenumber_cm⁻¹": 171}, "end": {"hydrogen_is": "H on metal", "hydrogen": [{"nearest_O_Å": 2.344, "its_metals": "Ga at 1.74 Å (4 O), In at 1.86 Å (5 O)", "Bader_charge_e": -0.47}]}, "end_over_the_start_eV": {"r²SCAN": 1.65, "HSE06": 1.7, "DD-PBE0": 1.73, "HISS": 1.86, "HSE06, relaxed": 1.69}, "barrier_eV": {"r²SCAN": 2.12, "HSE06": 2.19, "DD-PBE0": 2.22, "HISS": 2.37, "HSE06, relaxed": 2.19}, "barrier's_range_across_methods": {"eV": 0.25, "percent_of_their_mean": 11}, "zero-point_change_eV": -0.05, "rates": {"100 °C": {"prefactor_THz": 130.0, "log10_of_the_rate_per_second": {"r²SCAN": -14.6, "HSE06": -15.4, "DD-PBE0": -15.9, "HISS": -17.9, "HSE06, relaxed": -15.4}, "range_in_decades": 3.4, "H's_rate_over_D's": 1.2}, "250 °C": {"prefactor_THz": 110.0, "log10_of_the_rate_per_second": {"r²SCAN": -6.4, "HSE06": -7.1, "DD-PBE0": -7.4, "HISS": -8.8, "HSE06, relaxed": -7.0}, "range_in_decades": 2.4, "H's_rate_over_D's": 1.2}, "400 °C": {"prefactor_THz": 98.0, "log10_of_the_rate_per_second": {"r²SCAN": -1.9, "HSE06": -2.4, "DD-PBE0": -2.7, "HISS": -3.8, "HSE06, relaxed": -2.4}, "range_in_decades": 1.9, "H's_rate_over_D's": 1.1}}}]}], "note_on_the_runs": "A run of rough relaxations has up to four, with the time of all and the steps of the longest.", "run_times": ["rough r²SCAN relaxations of a search, in our DFT code, 14 runs (181 atoms): 375 to 1,325 s each on 4 vCPUs (AMD EPYC, Intel Xeon).", "rough r²SCAN bands, with their saddles and descents, in our DFT code, 30 runs (181 atoms): 250 to 6,217 s each on 8 vCPUs (AMD EPYC, Intel Xeon).", "rough r²SCAN bands, with their saddles and descents, in our DFT code, 16 runs (181 atoms): 317 to 5,511 s each on 4 vCPUs (AMD EPYC, Intel Xeon).", "r²SCAN saddle search and single point, in our DFT code, 5 runs (181 atoms): 313 to 506 s each on 8 vCPUs (AMD EPYC, Intel Xeon).", "single points in HSE06, DD-PBE0, HISS, with the search for lower states, in our DFT code, 10 runs (181 atoms): 42 to 72 s each on one H100.", "HSE06 saddle search and single point, in our DFT code, 5 runs (181 atoms): 31 to 49 s each on one H100.", "r²SCAN relaxation and single point, in our DFT code, 5 runs (181 atoms): 204 to 419 s each on 8 vCPUs (AMD EPYC, Intel Xeon).", "HSE06 relaxation and single point, in our DFT code, 5 runs (181 atoms): 26 to 34 s each on one H100.", "the whole cell's rough r²SCAN force constants, by finite differences, in our DFT code, 8 runs (181 atoms): 208 to 281 s each on one H100.", "single points in r²SCAN, HSE06, DD-PBE0, HISS, with the search for lower states, in our DFT code, 2 runs (181 atoms): 54 to 87 s each on one H100."]}